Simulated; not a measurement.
{"formula": "Na3ScSb2Te6", "space_group": "C2/m", "property": "relaxed structure and formation energy", "method": {"name": "r²SCAN+rVV10", "program": "our DFT code"}, "notes": ["A learned potential took the relaxation's first steps, and DFT finished it. No distortion of lower symmetry was looked for, except any that an order of spins or orbitals brings, so the crystal may be unstable against one.", "The values with spin–orbit coupling rest on a further run, with no atom moved. All the others leave it out. In our tests on six compounds, our DFT code and VASP differed by 0.01 eV per atom on average in the coupling's effect on the formation energy.", "The hull is built from a list of measured and predicted phases of these elements, in the same method. Most of those were relaxed by a learned potential and then loosely by DFT, which in a few left the potential's cell as it was.", "In our tests the cohesive energies of 22 transition metals missed by 0.4 eV per atom on average, and a compound carries its elements' errors in proportion.", "A label such as Na1 counts that element's sites, in the structure's order.", "The formation energy is relative to bcc Na, hcp Sc (ferromagnetic in r²SCAN+rVV10, unlike the real metal; the moments lower that metal by about 40 meV per Sc atom), rhombohedral Sb and trigonal Te.", "Our list of phases has no other structure of this formula, so none was compared.", "The gap in r²SCAN+rVV10 is typically 20 to 30% too narrow, by our tests."], "structure": {"cell": {"a": 7.519, "b": 13.026, "c": 7.829, "beta": 108.68}, "sites": [["Na", "2a", 0, 0, 0], ["Na", "4g", 0, 0.3248, 0], ["Sc", "2d", 0, 0.5, 0.5], ["Sb", "4h", 0, 0.1654, 0.5], ["Te", "4i", 0.2545, 0, 0.7308], ["Te", "8j", 0.2368, 0.3387, 0.7276]], "relaxed_in": "r²SCAN+rVV10", "before_relaxation": {"source": "a calculated one from the Alexandria database", "space_group": "C2/m", "cell": {"a": 7.592, "b": 13.162, "c": 7.955, "beta": 108.6}, "sites": [["Na", "2a", 0, 0, 0], ["Na", "4g", 0, 0.324, 0], ["Sc", "2d", 0, 0.5, 0.5], ["Sb", "4h", 0, 0.1652, 0.5], ["Te", "4i", 0.2543, 0, 0.7269], ["Te", "8j", 0.2351, 0.3392, 0.7239]]}}, "values": {"formation_energy_eV_per_atom": -0.825, "energy_above_hull_meV_per_atom": 0, "cohesive_energy_eV_per_atom": 3.18, "band_gap_eV": 1.29, "gap_is_direct": false, "least_direct_gap_eV": 1.41, "density_g_per_cm3": 5.13, "volume_Å3_per_atom": 30.27, "magnetic_order": "none", "formation_energy_with_spin_orbit_eV_per_atom": -0.815, "band_gap_with_spin_orbit_eV": 1.19, "least_direct_gap_with_spin_orbit_eV": 1.31, "dimensions_of_bonding": 3, "is_polar": false, "nearest_neighbours_Å": {"Sc–Te": 2.95, "Sb–Te": 3.06, "Na–Te": 3.19}, "neighbours": {"Na1": "6 Te (4 at 3.19 and 2 at 3.27 Å) [NaTe₆ octahedron, angles 82 to 98°]", "Na2": "6 Te (2 at 3.19, 2 at 3.21 and 2 at 3.25 Å) [NaTe₆ octahedron, angles 81 to 97°]", "Sc": "6 Te (4 at 2.95 and 2 at 2.97 Å) [ScTe₆ octahedron]", "Sb": "6 Te (4 at 3.06 and 2 at 3.07 Å) [SbTe₆ octahedron, angles 85 to 92°]", "Te1": "1 Sc at 2.97 Å, 2 Sb at 3.06 Å and 3 Na (2 at 3.25 and 1 at 3.27 Å)", "Te2": "1 Sc at 2.95 Å, 2 Sb at 3.06 and 3.07 Å and 3 Na (2 at 3.19 and 1 at 3.21 Å)"}, "lowest_mixture_of_other_formulas": [{"formula": "NaSbTe2", "space_group": "R-3m", "share_of_atoms": 0.667, "formation_energy_eV_per_atom": -0.532, "structure_is_from": "the Materials Project"}, {"formula": "NaScTe2", "space_group": "R-3m", "share_of_atoms": 0.333, "formation_energy_eV_per_atom": -1.409, "structure_is_by_analogy": true}], "energy_above_that_mixture_meV_per_atom": -1}, "notes_on_the_results": {"notes": ["Through its 6 Te, each Na shares edges with 6 Na, 2 Sc and 4 Sb, and corners with 2 Sc and 4 Sb. Through its 6 Te, Sc shares edges with 6 Na and 6 Sb, and corners with 6 Na. Through its 6 Te, Sb shares edges with 6 Na, 3 Sc and 3 Sb, and corners with 6 Na.", "No moments survive from a start with parallel spins.", "The band gap is indirect, from the zone-boundary point k = (0, 1, 0) to a point near k = (0.16, 0.48, −0.16). At their nearest, the two edges' k-points lie 0.30 Å⁻¹ apart. The least direct gap lies at the zone-boundary point k = (0, 1, 0). Here k is in the reciprocal axes of the conventional cell."], "on_the_method": {"known_error": "On compounds with a large volume per atom in our tests, it missed measured formation enthalpies by 0.06 eV per atom and volumes by 1.7% on average. Its competing phases and elements may have used any of our builds. Put on one zero, their energies agreed within 0.13 meV per atom in nine of ten, but about one magnetic run in fifty ended in another state."}}, "run_times": {"relaxation_and_ground_state": ["The learned potential PET-MAD, first guess at the structure, which DFT may not use (12 atoms): 10 s on 4 vCPUs (AMD EPYC).", "Our DFT code, r²SCAN+rVV10 single point, 2 runs (12 atoms, 3×3×3 k-mesh): 13 s and 25 s (spin-polarised) on 4 vCPUs (Intel Xeon).", "Our DFT code, r²SCAN+rVV10 single point (12 atoms, 108 k-points): 20 s on 16 vCPUs (Intel Xeon).", "Our DFT code, r²SCAN+rVV10 relaxation (12 atoms, 3×3×3 k-mesh, 5 steps): 13 s on 16 vCPUs (Intel Xeon).", "Our DFT code, r²SCAN+rVV10 single point with band energies, 2 runs (12 atoms, 3×3×3 k-mesh): 12 s (bands at 49 k-points) and 23 s (bands at 70 k-points) on 16 vCPUs (Intel Xeon).", "Our DFT code, r²SCAN+rVV10 single point with band energies (12 atoms, 3×3×3 k-mesh, bands at 15 k-points): 17 s on 4 vCPUs (Intel Xeon).", "Our DFT code, r²SCAN+rVV10+SOC single point with band energies (12 atoms, 3×3×3 k-mesh, bands at 9 k-points): 22 s on 16 vCPUs (Intel Xeon).", "Together these used 28 vCPU-minutes."]}}